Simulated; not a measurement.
{"series": "Ions by the loss of H from AsH₃₋ₙBrₙ, in the gas", "what_changes": "the number of H ligands that Br replaces, n", "about": "These values are gathered from the members' own records, and the series may have further members that aren't given here. A pair of members is compared in the methods that have both. The methods disagree on it if two put it in opposite orders, each by more than any stated margin, and it's otherwise too close to tell if one is within that margin. Signs are counted likewise. A percentage is null where the mean size is within the margin. Agreement between methods doesn't show that they're right.", "quantities": [{"quantity": "the threshold at 0 K of dissociative attachment, with the electron on what is lost, in eV", "methods_and_checks": ["A threshold is the least energy that an electron has to bring for the parts at rest, with no barrier or resonance calculated, and a negative one means that the step gives out energy. Single points in PySCF, in a triple-zeta basis with diffuse functions (quadruple zeta for CCSD(T)), on ωB97X-D3(BJ) structures, with a shared spin–orbit shift and, unless the value is vertical, zero-point energy. A member may never have been made. Each ion has the lowest form that any start reached. Other isomers weren't searched for, and may lie lower. Thresholds of attachment aren't checked against measurements."], "members": [{"member": "e⁻ + AsH3 → AsH2 + H⁻", "ωB97M-V": 2.33, "PBE0-D3(BJ)": 2.45, "r²SCAN-D4": 2.38, "B2GP-PLYP-D3(BJ)": 2.52, "CCSD(T)": 2.39}, {"member": "e⁻ + AsH2Br → AsHBr + H⁻", "ωB97M-V": 2.15, "PBE0-D3(BJ)": 2.25, "r²SCAN-D4": 2.17, "B2GP-PLYP-D3(BJ)": 2.33, "CCSD(T)": 2.21}, {"member": "e⁻ + AsHBr2 → AsBr2 + H⁻", "ωB97M-V": 1.97, "PBE0-D3(BJ)": 2.05, "r²SCAN-D4": 1.97, "B2GP-PLYP-D3(BJ)": 2.14, "CCSD(T)": 2.04}], "agreement": {"margin": 0.05, "all methods": {"on_each_member's_sign": {"agree": 3, "disagree": 0}, "on_each_pair's_order": {"agree": 3, "disagree": 0}}, "PBE0-D3(BJ) against ωB97M-V": {"on_each_member's_sign": {"agree": 3, "disagree": 0}, "on_each_pair's_order": {"agree": 3, "disagree": 0}, "mean_difference": 0.1, "mean_absolute_difference_as_percent_of_the_mean_size": 4.7, "mean_absolute_difference_in_changes_between_members_as_percent_of_their_mean_size": 11.1}, "r²SCAN-D4 against ωB97M-V": {"on_each_member's_sign": {"agree": 3, "disagree": 0}, "on_each_pair's_order": {"agree": 3, "disagree": 0}, "mean_difference": 0.0233, "mean_absolute_difference_as_percent_of_the_mean_size": 1.1, "mean_absolute_difference_in_changes_between_members_as_percent_of_their_mean_size": 13.9}, "B2GP-PLYP-D3(BJ) against ωB97M-V": {"on_each_member's_sign": {"agree": 3, "disagree": 0}, "on_each_pair's_order": {"agree": 3, "disagree": 0}, "mean_difference": 0.18, "mean_absolute_difference_as_percent_of_the_mean_size": 8.4, "mean_absolute_difference_in_changes_between_members_as_percent_of_their_mean_size": 5.6}, "CCSD(T) against ωB97M-V": {"on_each_member's_sign": {"agree": 3, "disagree": 0}, "on_each_pair's_order": {"agree": 3, "disagree": 0}, "mean_difference": 0.0633, "mean_absolute_difference_as_percent_of_the_mean_size": 2.9, "mean_absolute_difference_in_changes_between_members_as_percent_of_their_mean_size": 2.8}}}, {"quantity": "the threshold at 0 K of dissociative ionisation, in eV", "methods_and_checks": ["A threshold is the least energy that an electron has to bring for the parts at rest, with no barrier or resonance calculated, and a negative one means that the step gives out energy. Single points in PySCF, in a triple-zeta basis with diffuse functions (quadruple zeta for CCSD(T)), on ωB97X-D3(BJ) structures, with a shared spin–orbit shift and, unless the value is vertical, zero-point energy. A member may never have been made. Each ion has the lowest form that any start reached. Other isomers weren't searched for, and may lie lower. The check that follows covers only the members that are marked as within it. On 16 measured thresholds of dissociative ionisation (of halomethanes, three hydrides and three carbonyls), ωB97M-V is off by a mean of 0.25 eV (2.1%), which passes the limit of 3% that was set beforehand, as do its trends."], "members": [{"member": "e⁻ + AsH3 → AsH2⁺ + H + 2 e⁻", "note": "It's within the check.", "ωB97M-V": 12.41, "PBE0-D3(BJ)": 12.53, "r²SCAN-D4": 12.72, "B2GP-PLYP-D3(BJ)": 12.38, "CCSD(T)": 12.46}, {"member": "e⁻ + AsH2Br → AsHBr⁺ + H + 2 e⁻", "ωB97M-V": 11.65, "PBE0-D3(BJ)": 11.64, "r²SCAN-D4": 11.72, "B2GP-PLYP-D3(BJ)": 11.56, "CCSD(T)": 11.66}, {"member": "e⁻ + AsHBr2 → AsBr2⁺ + H + 2 e⁻", "ωB97M-V": 11.14, "PBE0-D3(BJ)": 11.05, "r²SCAN-D4": 11.04, "B2GP-PLYP-D3(BJ)": 11.0, "CCSD(T)": 11.14}], "agreement": {"margin": 0.05, "all methods": {"on_each_member's_sign": {"agree": 3, "disagree": 0}, "on_each_pair's_order": {"agree": 3, "disagree": 0}}, "PBE0-D3(BJ) against ωB97M-V": {"on_each_member's_sign": {"agree": 3, "disagree": 0}, "on_each_pair's_order": {"agree": 3, "disagree": 0}, "mean_difference": 0.00667, "mean_absolute_difference_as_percent_of_the_mean_size": 0.6, "mean_absolute_difference_in_changes_between_members_as_percent_of_their_mean_size": 16.5}, "r²SCAN-D4 against ωB97M-V": {"on_each_member's_sign": {"agree": 3, "disagree": 0}, "on_each_pair's_order": {"agree": 3, "disagree": 0}, "mean_difference": 0.0933, "mean_absolute_difference_as_percent_of_the_mean_size": 1.4, "mean_absolute_difference_in_changes_between_members_as_percent_of_their_mean_size": 32.3}, "B2GP-PLYP-D3(BJ) against ωB97M-V": {"on_each_member's_sign": {"agree": 3, "disagree": 0}, "on_each_pair's_order": {"agree": 3, "disagree": 0}, "mean_difference": -0.0867, "mean_absolute_difference_as_percent_of_the_mean_size": 0.7, "mean_absolute_difference_in_changes_between_members_as_percent_of_their_mean_size": 8.7}, "CCSD(T) against ωB97M-V": {"on_each_member's_sign": {"agree": 3, "disagree": 0}, "on_each_pair's_order": {"agree": 3, "disagree": 0}, "mean_difference": 0.02, "mean_absolute_difference_as_percent_of_the_mean_size": 0.2, "mean_absolute_difference_in_changes_between_members_as_percent_of_their_mean_size": 3.9}}}, {"quantity": "the threshold at 0 K of dissociative attachment, with the electron on what remains, in eV", "methods_and_checks": ["A threshold is the least energy that an electron has to bring for the parts at rest, with no barrier or resonance calculated, and a negative one means that the step gives out energy. Single points in PySCF, in a triple-zeta basis with diffuse functions (quadruple zeta for CCSD(T)), on ωB97X-D3(BJ) structures, with a shared spin–orbit shift and, unless the value is vertical, zero-point energy. A member may never have been made. Each ion has the lowest form that any start reached. Other isomers weren't searched for, and may lie lower. Thresholds of attachment aren't checked against measurements."], "members": [{"member": "e⁻ + AsH3 → AsH2⁻ + H", "ωB97M-V": 1.91, "PBE0-D3(BJ)": 1.87, "r²SCAN-D4": 1.89, "B2GP-PLYP-D3(BJ)": 1.9, "CCSD(T)": 1.89}, {"member": "e⁻ + AsH2Br → AsHBr⁻ + H", "ωB97M-V": 1.31, "PBE0-D3(BJ)": 1.31, "r²SCAN-D4": 1.35, "B2GP-PLYP-D3(BJ)": 1.3, "CCSD(T)": 1.3}, {"member": "e⁻ + AsHBr2 → AsBr2⁻ + H", "note": "The methods disagree on the spin of AsBr2⁻: the triplet is lower in PBE0-D3(BJ) and r²SCAN-D4, by up to 0.12 eV. The relaxed AsBr2⁻ is taken as the singlet in every method.", "ωB97M-V": 0.82, "PBE0-D3(BJ)": 0.85, "r²SCAN-D4": 0.91, "B2GP-PLYP-D3(BJ)": 0.81, "CCSD(T)": 0.81}], "agreement": {"margin": 0.05, "all methods": {"on_each_member's_sign": {"agree": 3, "disagree": 0}, "on_each_pair's_order": {"agree": 3, "disagree": 0}}, "PBE0-D3(BJ) against ωB97M-V": {"on_each_member's_sign": {"agree": 3, "disagree": 0}, "on_each_pair's_order": {"agree": 3, "disagree": 0}, "mean_difference": -0.00333, "mean_absolute_difference_as_percent_of_the_mean_size": 1.7, "mean_absolute_difference_in_changes_between_members_as_percent_of_their_mean_size": 6.4}, "r²SCAN-D4 against ωB97M-V": {"on_each_member's_sign": {"agree": 3, "disagree": 0}, "on_each_pair's_order": {"agree": 3, "disagree": 0}, "mean_difference": 0.0367, "mean_absolute_difference_as_percent_of_the_mean_size": 3.7, "mean_absolute_difference_in_changes_between_members_as_percent_of_their_mean_size": 10.1}, "B2GP-PLYP-D3(BJ) against ωB97M-V": {"on_each_member's_sign": {"agree": 3, "disagree": 0}, "on_each_pair's_order": {"agree": 3, "disagree": 0}, "mean_difference": -0.01, "mean_absolute_difference_as_percent_of_the_mean_size": 0.7, "mean_absolute_difference_in_changes_between_members_as_percent_of_their_mean_size": 0.0}, "CCSD(T) against ωB97M-V": {"on_each_member's_sign": {"agree": 3, "disagree": 0}, "on_each_pair's_order": {"agree": 3, "disagree": 0}, "mean_difference": -0.0133, "mean_absolute_difference_as_percent_of_the_mean_size": 1.0, "mean_absolute_difference_in_changes_between_members_as_percent_of_their_mean_size": 0.9}}}]}